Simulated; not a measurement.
{"formula": "MgHgSn2As4", "space_group": "I-4", "property": "band gap under pressure", "method": {"name": "r²SCAN+rVV10, from cells of slightly less and more volume with the shape and atoms relaxed, at 0 K", "program": "dft", "known_error": "In our tests of r²SCAN on nine mostly stiff crystals without moments, the gap's dE/d ln V was on average 1.0 eV from the measured one and its dE/dP 7 meV per GPa, though a soft crystal's error per GPa can be many times that."}, "notes": ["The remaining notes are on the crystal's structure and ground state.", "The ground state's two gaps alone don't show whether spin–orbit coupling has inverted the bands."], "caution": "Some of these results are doubtful; see the notes after them.", "structure": {"cell": {"a": 6.095, "c": 11.921}, "sites": [["Mg", "2a", 0, 0, 0], ["Hg", "2c", 0, 0.5, 0.25], ["Sn", "2b", 0, 0, 0.5], ["Sn", "2d", 0, 0.5, 0.75], ["As", "8g", 0.2467, 0.2518, 0.8766]], "relaxed_in": "r²SCAN+rVV10", "starting_structure": "a calculated one from the Open Quantum Materials Database"}, "values": {"gap_slope_with_pressure_meV_per_GPa": 86.6, "gap_slope_with_log_volume_eV": -4.88, "least_direct_gap_slope_with_log_volume_eV": -4.88, "hydrostatic_bulk_modulus_GPa": 56.4}, "ground_state": {"method": "r²SCAN+rVV10", "program": "dft", "energy_above_hull_meV_per_atom": 13, "band_gap_eV": 0.17, "band_gap_with_spin_orbit_eV": 0.08, "magnetic_order": "none"}, "notes_on_the_results": {"notes": ["With 1% less and more volume (steps of 0.01 in ln V), and the shape and atoms relaxed, the pressure changes by +0.58 and −0.55 GPa, which is a bulk modulus of 56.4 GPa. Each 1% of volume changes a by 0.33% and c by 0.34%.", "The r²SCAN+rVV10 gap changes by +49 meV when squeezed and by −48 meV when stretched, so dE/d ln V is −4.88 eV and dE/dP is 86.6 meV per GPa.", "The gap stays direct, so the least direct gap has nearly the same slope.", "Spin–orbit coupling more than halves the gap in r²SCAN+rVV10, so these values, which leave it out, may be far off.", "The remaining notes are on the crystal's structure and ground state.", "In r²SCAN+rVV10, a gap as narrow as this crystal's is often half the real one, or less."]}, "run_times": {"this_property": ["r²SCAN+rVV10 relaxation in a fixed cell, 5 runs (8 atoms, 200 k-points): from 8 s (1 step) to 13 s (3 steps) on 16 vCPUs (AMD EPYC), summing to 52 s.", "r²SCAN+rVV10 single point with band energies, 3 runs (8 atoms, 5×5×5 k-mesh, bands at 97 k-points): 9 to 11 s each on 16 vCPUs (AMD EPYC), summing to 30 s.", "Together these used 22 vCPU-minutes."]}}